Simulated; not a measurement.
{"formula": "CdSb2H4F16", "space_group": "P-1", "property": "orbital make-up of the electronic states", "method": {"name": "r²SCAN+rVV10, with Löwdin's projections of the states", "program": "our DFT code", "known_error": "In our tests on 61 crystals, our DFT code and VASP agreed within 0.05 eV on a centre and 1 point on a share nine times in ten, but another choice of orbitals often changes a share by 10 to 60% of itself, and typically moves a centre by 0.1 eV, or by 0.3 for an early metal's d and 0.7 for a metal's p."}, "notes": ["Our DFT code projects the states on free atoms' orbitals, made orthogonal by Löwdin's method, and our own script averages over energy, so counts and shares are approximate.", "A shell's centre is the mean energy of the middle 80% of its filled states, over all its element's atoms, and its marks are the means around their 10% and 90% points. Its count includes its share of the bonds, so a formally empty shell has one too.", "What a shell has below the lowest energy that is counted, as in the 2s bands of N, O and F, is left out, so its count can be short.", "In our tests against measurement (in arXiv:1505.05245 and arXiv:2007.11150), r²SCAN put the d states of Zn and Cd 1.6 to 3.2 eV too high.", "Energies are from the valence-band top, and states are counted down to −12 eV, or −17 for Cd 4d and Sb 5s. A shell may have gaps between its marks, so its centre is a mean and needn't be a level. Weight in a distant band can pull a mark far out, and the centre too.", "The shares of the highest filled and the lowest empty state are means over any states that are degenerate with them. Those within 0.3 eV can differ, since a flatter band nearby can outweigh that state.", "The rest of the states lies in shells that aren't named, such as most elements' outer s, or in no orbital, as between the atoms. Most metals' empty p shells aren't projected on, so their neighbours' counts and shares take in part of that weight.", "These states are calculated without spin–orbit coupling, which would split Sb 5p.", "The remaining notes are on the crystal's structure and ground state.", "The gap of a halide in r²SCAN+rVV10 is typically 25 to 35% too narrow, by our tests."], "structure": {"cell": {"a": 5.136, "b": 5.839, "c": 9.283, "alpha": 96.21, "beta": 93.19, "gamma": 91.55}, "sites": [["Cd", "1a", 0, 0, 0], ["Sb", "2i", 0.4499, 0.6887, 0.7345], ["H", "2i", 0.0359, 0.7656, 0.4676], ["H", "2i", 0.0974, 0.7827, 0.2501], ["F", "2i", 0.0481, 0.1894, 0.6189], ["F", "2i", 0.1701, 0.7767, 0.1546], ["F", "2i", 0.1317, 0.6798, 0.617], ["F", "2i", 0.2413, 0.2785, 0.1351], ["F", "2i", 0.2874, 0.5146, 0.8639], ["F", "2i", 0.3254, 0.957, 0.8502], ["F", "2i", 0.3934, 0.1105, 0.3801], ["F", "2i", 0.4187, 0.5717, 0.3681]], "relaxed_in": "r²SCAN+rVV10", "starting_structure": "a guess, made by putting other elements into another crystal's structure, and relaxing or resizing it with learned potentials"}, "values": {"filled_shells": {"Cd 4d": {"electrons_per_atom": 10.0, "centre_eV": -4.32, "lower_mark_eV": -5.3, "upper_mark_eV": -1.9}, "Sb 5s": {"electrons_per_atom": 0.6, "centre_eV": -6.9, "lower_mark_eV": -7.0, "upper_mark_eV": -5.7}, "Sb 5p": {"electrons_per_atom": 0.8, "centre_eV": -3.49, "lower_mark_eV": -4.7, "upper_mark_eV": -1.9}, "H 1s": {"electrons_per_atom": 0.3, "centre_eV": -5.4, "lower_mark_eV": -6.3, "upper_mark_eV": -3.5}, "F 2p": {"electrons_per_atom": 5.6, "centre_eV": -1.61, "lower_mark_eV": -4.6, "upper_mark_eV": -0.3}}, "shares_within_0.3_eV_of_the_valence_band_top_percent": {"F 2p": 97, "Cd 4d": 3}, "shares_within_0.3_eV_of_the_conduction_band_bottom_percent": {"Sb 5s": 34, "F 2p": 25, "H 1s": 5, "Sb 5p": 1, "the rest": 36}, "shares_of_the_highest_filled_state_percent": {"F 2p": 95, "Cd 4d": 4}, "shares_of_the_lowest_empty_state_percent": {"Sb 5s": 34, "F 2p": 23, "H 1s": 6, "the rest": 37}}, "ground_state": {"method": "r²SCAN+rVV10", "program": "our DFT code", "energy_above_hull_meV_per_atom": 0, "magnetic_order": "none"}, "run_times": {"this_property": ["Our DFT code, r²SCAN+rVV10 single point with density of states (23 atoms, 75 k-points, 660-point k-mesh for the density of states): 34 s on 16 vCPUs (AMD EPYC)."]}}